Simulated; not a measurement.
{"material": "amorphous SiO₂/largely crystalline HfO₂ with an oxide layer of 75% Zr and 25% La", "family": "dipole layers between amorphous silica and largely crystalline hafnia", "design": {"dopant": "La", "codopant": "Zr", "share": 75}, "added_cations_1e14_per_cm2": {"La": 1.81, "Zr": 5.44}, "method": "Learned potentials made this structure. NEP89 quenched the two films, and PET-MAD relaxed them, and then, with every mass set to 25 u, melted the middle of the stack at 5000 K, held it at 3200 K for 4.5 ps, cooled it to 1400 K in 9 ps and then to 100 K, and relaxed it. r²SCAN at 500 eV (PAW, Γ point, dipole correction) then relaxed it for up to 12 steps, towards 0.12 eV/Å. Atoms tagged 0 stayed where the potentials put them, and those tagged 2 moved as one body. The undoped stacks' and crystalline oxides' values were calculated beforehand in the DFT code, with the same PAW files. A threshold shift is the vacuum step of a blank, which is the same stack with a layer of HfO₂, less this stack's.", "check_against_measurements": "This method missed its check: for six elements, differences between mean shifts were 0.32 V off, where 0.25 was allowed and predicting no change gives 0.44. That supports a large change's direction, and not its size. The other quantities are unchecked. No measured shift was compared for Zr.", "limits": "There is no silicon channel, gate metal or fixed charge, and the layer was put at the interface by hand. The potentials have no explicit long-range electrostatics. PET-MAD's energies favour large dipoles more than r²SCAN's do, so it probably exaggerates differences between layers. The slab's free faces can set its gap. The melt's height is fixed by an assumed volume for each oxide, which the added thickness mostly repeats.", "note": "This is one small glass. Its step scatters from glass to glass by 0.6 to 1.2 V, depending on the layer, so only the mean of many is a prediction. A state's shares are as the DFT code divides it among the atoms, and another division would give other shares.", "zero_of_the_shifts": "The blank only adds HfO₂ to HfO₂, which should shift nothing, yet its vacuum step lies 0.26 ± 0.05 V from that of the stack with no layer, for an unknown cause. So the zero of these shifts is unsure by about that much, and those from the blank were mostly more negative than the measured ones. This layer's mean shift is negative from the blank and positive from the stack with no layer, so the calculation doesn't show which way it moves a threshold.", "threshold_shift_of_all_cells_V": {"mean": -0.254, "standard_error": 0.067, "cells": 128, "mean_from_the_stack_with_no_layer": 0.01}, "r2SCAN": {"vacuum_step_hafnia_less_silica_eV": -2.131, "slab_gap_eV": 4.038, "highest_filled_state_shares": {"O": 0.94, "Si": 0.03, "Hf": 0.0, "Zr": 0.0, "La": 0.03}, "lowest_empty_state_shares": {"O": 0.37, "Si": 0.0, "Hf": 0.35, "Zr": 0.26, "La": 0.02}, "threshold_shift_V": -0.255, "largest_force_left_eV_per_angstrom": 0.186, "dopants": {"La": {"effective_coordination_number": 6.5, "oxygen_bond_angstrom": 2.517, "share_of_its_oxygens_on_Si": 0.57, "share_of_its_oxygens_on_Hf": 0.5}, "Zr": {"effective_coordination_number": 5.51, "oxygen_bond_angstrom": 2.103, "share_of_its_oxygens_on_Si": 0.38, "share_of_its_oxygens_on_Hf": 0.62}}, "Si_O_Si_bridges": 41, "oxygens_on_one_Si": 14, "O_O_bonds": 0}, "structure_from_the_learned_potentials": {"cell_angstrom": [10.5, 10.5, 29.0], "elements": "O Si Si Si O O O Si O O O Si Si O Si O Si Si Si O Si O O Si O O O Si Si O O O O O Si O O Si O O Si O O O O Si O O Si O O O O Si O Si O O O Si Si O O Si O O O O O O O O Hf O O Hf O O O O Hf O O Hf Hf O Hf O O O Hf O Hf O O O O O Hf O Hf O O O Hf O O Hf O O Hf Hf O O Hf O O O O Hf Hf O O O O Hf O Hf O O Hf O O O Hf O O O Hf O Hf O O Hf O O O Zr O Zr La O O Zr Zr O Zr O O O O O O La O Zr O", "tags": "11100011111001000110111001011001110001011000001100101011000001110010000121212211121221122211111221212111221211112122221122111122221211222222112111111111111111111111111", "positions_angstrom": [[1.044, 10.228, 13.506], [1.195, 0.058, 15.085], [6.472, 7.167, 9.168], [1.159, 3.825, 5.962], [6.919, 7.622, 5.978], [6.469, 1.469, 6.199], [10.454, 4.326, 10.0], [0.647, 4.682, 11.437], [1.908, 5.681, 11.276], [7.554, 0.762, 11.268], [2.902, 7.881, 10.112], [8.874, 3.632, 6.288], [10.361, 4.846, 8.463], [9.428, 9.511, 12.057], [3.841, 4.795, 5.766], [1.033, 4.197, 7.549], [7.846, 0.888, 6.877], [8.087, 1.47, 9.857], [4.076, 9.024, 9.972], [4.77, 3.497, 5.367], [6.32, 4.16, 10.312], [9.704, 1.203, 9.82], [4.8, 4.375, 14.246], [8.081, 8.376, 6.862], [1.217, 0.791, 8.199], [10.112, 5.16, 12.642], [1.856, 8.238, 7.38], [5.889, 5.257, 15.081], [0.332, 0.089, 9.376], [8.982, 2.022, 6.581], [10.392, 9.069, 8.831], [6.313, 3.892, 11.885], [5.508, 8.198, 9.969], [7.071, 4.144, 15.323], [2.26, 1.358, 7.096], [3.602, 4.779, 7.365], [3.718, 9.927, 8.589], [7.96, 10.083, 12.389], [2.317, 4.683, 5.174], [7.448, 2.979, 9.804], [0.551, 9.533, 12.119], [7.567, 8.204, 8.421], [1.594, 2.268, 5.947], [10.159, 4.002, 5.336], [4.715, 6.122, 5.444], [6.066, 3.047, 6.25], [4.983, 0.313, 13.927], [4.889, 1.877, 16.275], [0.318, 7.854, 7.855], [0.245, 6.421, 8.629], [1.095, 10.32, 10.795], [8.157, 9.908, 6.32], [3.658, 7.382, 12.577], [4.162, 3.597, 8.307], [4.233, 10.1, 17.678], [10.366, 3.727, 13.473], [7.372, 3.883, 5.726], [3.384, 2.216, 7.908], [7.768, 0.681, 8.462], [3.17, 9.232, 7.213], [5.41, 7.195, 6.454], [4.686, 3.964, 9.83], [6.83, 5.736, 9.943], [2.43, 7.215, 11.538], [5.585, 6.609, 7.969], [2.811, 0.039, 6.32], [4.18, 9.868, 11.342], [9.612, 7.793, 6.734], [8.996, 4.578, 7.61], [4.389, 8.449, 6.522], [5.712, 3.369, 7.822], [6.76, 6.608, 14.801], [4.178, 0.197, 23.398], [1.617, 0.224, 18.322], [5.65, 0.198, 22.013], [3.19, 0.105, 19.644], [2.886, 8.954, 23.77], [8.171, 7.196, 21.818], [9.575, 5.414, 19.491], [7.03, 8.849, 20.062], [0.426, 1.896, 18.557], [8.174, 3.697, 21.82], [1.757, 2.042, 20.143], [4.178, 3.697, 23.4], [6.762, 5.45, 22.304], [1.746, 8.931, 20.169], [0.304, 5.523, 17.816], [5.646, 7.198, 22.011], [0.079, 1.947, 23.821], [0.079, 8.948, 23.823], [4.043, 0.115, 15.684], [1.79, 5.467, 20.073], [8.334, 3.689, 19.675], [7.056, 2.043, 20.152], [6.891, 3.806, 18.194], [2.925, 0.198, 21.812], [5.326, 8.946, 23.826], [9.529, 8.943, 20.058], [9.43, 3.697, 23.401], [4.299, 7.328, 18.011], [1.512, 5.452, 22.299], [4.265, 1.804, 19.545], [1.848, 9.267, 15.925], [10.388, 0.738, 15.725], [1.516, 1.949, 22.297], [0.394, 7.2, 22.008], [9.533, 0.132, 18.104], [6.766, 1.947, 22.306], [4.246, 8.566, 15.108], [9.551, 1.941, 19.983], [5.808, 8.901, 18.354], [8.394, 7.151, 19.69], [5.65, 3.698, 22.014], [7.049, 9.086, 16.593], [1.514, 8.95, 22.296], [0.399, 0.199, 22.007], [0.077, 5.449, 23.823], [5.324, 5.449, 23.826], [7.066, 5.452, 20.159], [2.986, 3.764, 19.655], [9.428, 7.198, 23.4], [8.176, 0.191, 21.82], [4.291, 5.518, 19.921], [9.312, 8.613, 15.371], [6.66, 0.282, 18.459], [8.25, 0.238, 19.737], [2.923, 3.7, 21.816], [9.433, 0.195, 23.4], [8.137, 5.45, 23.774], [8.139, 1.95, 23.775], [0.366, 9.038, 18.596], [2.883, 5.454, 23.77], [2.402, 1.186, 15.265], [4.999, 5.603, 16.408], [6.764, 8.948, 22.304], [2.919, 7.207, 21.814], [0.398, 3.7, 22.008], [2.887, 1.95, 23.769], [4.175, 7.2, 23.399], [5.327, 1.947, 23.826], [3.061, 7.209, 19.742], [1.595, 3.659, 18.062], [8.137, 8.947, 23.776], [5.588, 5.431, 18.409], [9.622, 3.378, 17.857], [4.282, 3.803, 18.06], [9.342, 5.504, 16.412], [8.884, 3.452, 15.87], [8.933, 3.009, 13.775], [4.91, 8.965, 12.994], [3.06, 3.721, 15.786], [7.807, 1.798, 16.329], [1.125, 8.029, 12.083], [5.725, 2.087, 18.11], [8.151, 7.302, 16.134], [9.623, 7.478, 17.963], [8.462, 10.455, 15.79], [4.32, 8.941, 19.944], [6.985, 7.019, 18.109], [0.465, 3.713, 14.99], [6.829, 8.941, 12.477], [1.67, 7.392, 18.147], [7.943, 0.335, 13.85], [6.436, 2.484, 13.537], [2.003, 5.823, 16.215], [2.997, 7.517, 16.368], [0.946, 3.264, 12.287]]}, "structure_after_r2SCAN": {"cell_angstrom": [10.5, 10.5, 29.0], "elements": "O Si Si Si O O O Si O O O Si Si O Si O Si Si Si O Si O O Si O O O Si Si O O O O O Si O O Si O O Si O O O O Si O O Si O O O O Si O Si O O O Si Si O O Si O O O O O O O O Hf O O Hf O O O O Hf O O Hf Hf O Hf O O O Hf O Hf O O O O O Hf O Hf O O O Hf O O Hf O O Hf Hf O O Hf O O O O Hf Hf O O O O Hf O Hf O O Hf O O O Hf O O O Hf O Hf O O Hf O O O Zr O Zr La O O Zr Zr O Zr O O O O O O La O Zr O", "tags": "11100011111001000110111001011001110001011000001100101011000001110010000121212211121221122211111221212111221211112122221122111122221211222222112111111111111111111111111", "positions_angstrom": [[1.055, 10.282, 13.391], [0.955, 0.331, 14.894], [6.471, 7.195, 9.153], [1.159, 3.825, 5.962], [6.919, 7.622, 5.978], [6.469, 1.469, 6.199], [10.454, 4.322, 9.997], [0.549, 4.824, 11.423], [1.867, 5.74, 11.312], [7.474, 0.872, 11.141], [2.887, 7.897, 10.114], [8.874, 3.632, 6.288], [10.361, 4.846, 8.463], [9.374, 9.725, 12.046], [3.841, 4.795, 5.766], [1.033, 4.197, 7.549], [7.846, 0.888, 6.877], [8.09, 1.553, 9.792], [4.069, 9.026, 9.957], [4.77, 3.497, 5.367], [6.335, 4.235, 10.231], [9.703, 1.256, 9.778], [4.317, 4.732, 13.821], [8.081, 8.376, 6.862], [1.217, 0.791, 8.199], [9.928, 5.462, 12.462], [1.856, 8.238, 7.38], [5.262, 5.826, 14.542], [0.307, 0.11, 9.342], [8.982, 2.022, 6.581], [10.392, 9.069, 8.831], [6.303, 4.08, 11.812], [5.5, 8.201, 9.978], [6.557, 4.973, 15.058], [2.26, 1.358, 7.096], [3.602, 4.779, 7.365], [3.718, 9.927, 8.589], [7.908, 10.344, 12.344], [2.317, 4.683, 5.174], [7.477, 3.071, 9.746], [0.487, 9.613, 12.044], [7.567, 8.204, 8.421], [1.594, 2.268, 5.947], [10.159, 4.002, 5.336], [4.715, 6.122, 5.444], [6.066, 3.047, 6.25], [4.955, 0.589, 13.681], [4.67, 2.462, 15.8], [0.318, 7.854, 7.855], [0.245, 6.421, 8.629], [1.092, 10.37, 10.744], [8.157, 9.908, 6.32], [3.517, 7.488, 12.642], [4.162, 3.597, 8.307], [4.135, 10.763, 17.366], [10.036, 4.129, 13.447], [7.372, 3.883, 5.726], [3.384, 2.216, 7.908], [7.768, 0.681, 8.462], [3.17, 9.232, 7.213], [5.41, 7.195, 6.454], [4.687, 4.007, 9.81], [6.881, 5.786, 9.896], [2.353, 7.295, 11.538], [5.585, 6.609, 7.969], [2.811, 0.039, 6.32], [4.159, 9.889, 11.31], [9.612, 7.793, 6.734], [8.996, 4.578, 7.61], [4.389, 8.449, 6.522], [5.712, 3.369, 7.822], [5.968, 7.261, 14.125], [4.057, 0.762, 22.949], [1.484, 0.84, 17.907], [5.529, 0.763, 21.564], [3.06, 0.693, 19.218], [2.764, 9.52, 23.321], [8.049, 7.761, 21.37], [9.428, 5.979, 19.088], [6.901, 9.391, 19.634], [0.316, 2.488, 18.132], [8.052, 4.262, 21.371], [1.63, 2.608, 19.723], [4.057, 4.263, 22.952], [6.641, 6.015, 21.856], [1.625, 9.485, 19.689], [-0.025, 6.088, 17.206], [5.524, 7.764, 21.562], [-0.042, 2.512, 23.372], [-0.043, 9.514, 23.375], [3.938, 0.616, 15.357], [1.727, 5.987, 19.72], [8.198, 4.277, 19.252], [6.904, 2.618, 19.666], [6.835, 4.388, 17.668], [2.804, 0.764, 21.364], [5.205, 9.511, 23.377], [9.403, 9.518, 19.521], [9.309, 4.262, 22.952], [4.198, 7.869, 17.639], [1.39, 6.017, 21.85], [4.147, 2.386, 19.104], [1.272, 9.571, 15.94], [10.122, 1.13, 15.244], [1.394, 2.514, 21.849], [0.273, 7.766, 21.559], [9.391, 0.689, 17.62], [6.644, 2.513, 21.857], [3.788, 9.108, 14.872], [9.414, 2.501, 19.527], [5.637, 9.455, 17.998], [8.31, 7.721, 19.207], [5.529, 4.264, 21.565], [6.546, 9.586, 16.039], [1.393, 9.515, 21.848], [0.278, 0.764, 21.558], [-0.045, 6.014, 23.375], [5.202, 6.014, 23.378], [6.898, 6.014, 19.678], [2.893, 4.302, 19.215], [9.307, 7.763, 22.952], [8.055, 0.757, 21.372], [4.205, 6.052, 19.482], [8.863, 9.081, 15.028], [6.629, 0.79, 17.964], [8.166, 0.777, 19.288], [2.802, 4.265, 21.368], [9.312, 0.76, 22.951], [8.015, 6.015, 23.326], [8.018, 2.515, 23.327], [0.332, 9.552, 18.04], [2.762, 6.019, 23.321], [2.176, 1.456, 15.03], [4.34, 6.252, 15.855], [6.642, 9.513, 21.855], [2.797, 7.772, 21.366], [0.276, 4.265, 21.56], [2.765, 2.516, 23.32], [4.054, 7.765, 22.95], [5.205, 2.513, 23.378], [2.944, 7.736, 19.341], [1.521, 4.136, 17.632], [8.015, 9.512, 23.328], [5.429, 5.994, 17.95], [9.466, 4.027, 17.466], [4.238, 4.359, 17.616], [8.851, 6.174, 15.976], [8.324, 4.143, 15.701], [8.541, 3.559, 13.721], [4.878, 9.064, 12.978], [2.642, 4.134, 15.348], [7.372, 2.355, 15.995], [0.995, 8.082, 11.999], [5.624, 2.632, 17.623], [7.551, 7.818, 15.489], [9.576, 7.973, 17.546], [8.22, 10.968, 15.625], [4.196, 9.517, 19.556], [6.853, 7.579, 17.6], [0.039, 4.221, 14.992], [6.838, 9.169, 12.548], [1.587, 7.798, 17.792], [7.827, 0.805, 13.672], [6.145, 2.744, 13.475], [1.526, 6.292, 15.76], [2.758, 7.828, 16.029], [0.72, 3.5, 12.456]]}, "run_times": ["melt and quench of 2 cells with the learned potential PET-MAD, 64 runs (167 atoms): 2,457 to 5,868 s each on 4 vCPUs (AMD EPYC, Intel Xeon).", "r²SCAN relaxation, 128 runs (167 atoms): 83 to 925 s each on 16 vCPUs (AMD EPYC, Intel Xeon).", "HSE06 single point, 4 runs (167 atoms): 431 to 597 s each on 16 vCPUs (AMD EPYC)."]}